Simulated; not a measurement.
{"formula": "La2Pd4CuSn3", "space_group": "P-4m2", "property": "plasma frequency and Fermi velocity", "method": {"name": "r²SCAN", "program": "The DFT code and BoltzTraP2 26.3.1", "known_error": "In our tests on 28 metals, its plasma frequencies missed the measured ones by 13% in the median and were mostly too high, most of all in the magnets Fe and FeSn, at 1.7 and 2.6 times the measured."}, "notes": ["BoltzTraP2 interpolated the bands from 252 irreducible k-points. The sums over the Fermi surface are at 300 K, without spin–orbit coupling. The plasma frequency is Drude's, unscreened. All electrons are taken to have one mean free path λ, which isn't calculated. Correlations that make electrons heavier are left out."], "structure": {"cell": {"a": 4.574, "c": 10.419}, "sites": [["La", "2g", 0, 0.5, 0.2562], ["Pd", "1a", 0, 0, 0], ["Pd", "1b", 0.5, 0.5, 0], ["Pd", "2g", 0, 0.5, 0.6201], ["Cu", "1c", 0.5, 0.5, 0.5], ["Sn", "1d", 0, 0, 0.5], ["Sn", "2g", 0, 0.5, 0.8695]], "relaxed_in": "r²SCAN", "starting_structure": "a calculated one from the Alexandria database"}, "values": {"plasma_frequency_eV": 4.04, "rms_fermi_velocity_1e5_m_per_s": 4.93, "resistivity_times_mean_free_path_1e-16_ohm_m2": 16.1, "lowest_plasma_frequency_eV": 3.26, "highest_plasma_frequency_eV": 4.38, "resistivity_times_mean_free_path_along_best_axis_1e-16_ohm_m2": 13.9, "resistivity_times_mean_free_path_along_worst_axis_1e-16_ohm_m2": 23.9}, "ground_state": {"method": "r²SCAN", "program": "dft", "energy_above_hull_meV_per_atom": 36, "magnetic_order": "none"}, "notes_on_the_results": {"notes": ["The plasma frequency is 4.38 eV in the ab plane and 3.26 along c, with a root mean square of 4.04. On their own k-mesh, these sums have 0.56 states per eV and atom at the Fermi level.", "The resistivity times λ is 13.9 × 10⁻¹⁶ Ω m² in the ab plane and 23.9 along c, with a harmonic mean of 16.1."]}, "run_times": {"this_property": ["r²SCAN single point with band energies (10 atoms, 196 k-points, bands at 50 k-points): 37 s on 4 vCPUs (AMD EPYC).", "r²SCAN single point with band energies, 4 runs (10 atoms, 196 k-points): from 14 s (bands at 105 k-points) to 35 s (bands at 320 k-points) on 16 vCPUs (AMD EPYC), summing to 1.7 min.", "BoltzTraP2, band interpolation and Boltzmann transport, 3 runs (10 atoms, 7 bands): from 4 s (50 irreducible k-points) to 5 s (252 irreducible k-points) on 4 vCPUs (AMD EPYC), summing to 13 s.", "Together these used 30 vCPU-minutes."]}}